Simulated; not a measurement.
{"material": "amorphous SiO₂/largely crystalline HfO₂ with an oxide layer of 75% Nb and 25% Ca", "family": "dipole layers between amorphous silica and largely crystalline hafnia", "design": {"dopant": "Ca", "codopant": "Nb", "share": 75}, "added_cations_1e14_per_cm2": {"Ca": 1.81, "Nb": 5.44}, "method": "Learned potentials made this structure. NEP89 quenched the two films, and PET-MAD relaxed them, and then, with every mass set to 25 u, melted the middle of the stack at 5000 K, held it at 3200 K for 4.5 ps, cooled it to 1400 K in 9 ps and then to 100 K, and relaxed it. r²SCAN at 500 eV (PAW, Γ point, dipole correction) then relaxed it for up to 12 steps, towards 0.12 eV/Å. Atoms tagged 0 stayed where the potentials put them, and those tagged 2 moved as one body. The undoped stacks' and crystalline oxides' values were calculated beforehand in the DFT code, with the same PAW files. A threshold shift is the vacuum step of a blank, which is the same stack with a layer of HfO₂, less this stack's.", "check_against_measurements": "This method missed its check: for six elements, differences between mean shifts were 0.32 V off, where 0.25 was allowed and predicting no change gives 0.44. That supports a large change's direction, and not its size. The other quantities are unchecked. No measured shift was compared for Ca. No measured shift was compared for Nb.", "limits": "There is no silicon channel, gate metal or fixed charge, and the layer was put at the interface by hand. The potentials have no explicit long-range electrostatics. PET-MAD's energies favour large dipoles more than r²SCAN's do, so it probably exaggerates differences between layers. The slab's free faces can set its gap. The melt's height is fixed by an assumed volume for each oxide, which the added thickness mostly repeats.", "note": "This is one small glass. Its step scatters from glass to glass by 0.6 to 1.2 V, depending on the layer, so only the mean of many is a prediction. A state's shares are as the DFT code divides it among the atoms, and another division would give other shares.", "zero_of_the_shifts": "The blank only adds HfO₂ to HfO₂, which should shift nothing, yet its vacuum step lies 0.26 ± 0.05 V from that of the stack with no layer, for an unknown cause. So the zero of these shifts is unsure by about that much, and those from the blank were mostly more negative than the measured ones.", "threshold_shift_of_all_cells_V": {"mean": -0.289, "standard_error": 0.073, "cells": 126, "mean_from_the_stack_with_no_layer": -0.029}, "r2SCAN": {"vacuum_step_hafnia_less_silica_eV": -2.1, "slab_gap_eV": 2.333, "highest_filled_state_shares": {"O": 0.95, "Si": 0.04, "Hf": 0.0, "Nb": 0.0, "Ca": 0.01}, "lowest_empty_state_shares": {"O": 0.33, "Si": 0.0, "Hf": 0.05, "Nb": 0.62, "Ca": 0.0}, "threshold_shift_V": 0.424, "largest_force_left_eV_per_angstrom": 0.087, "dopants": {"Ca": {"effective_coordination_number": 4.13, "oxygen_bond_angstrom": 2.335, "share_of_its_oxygens_on_Si": 0.62, "share_of_its_oxygens_on_Hf": 0.12}, "Nb": {"effective_coordination_number": 4.37, "oxygen_bond_angstrom": 1.913, "share_of_its_oxygens_on_Si": 0.26, "share_of_its_oxygens_on_Hf": 0.63}}, "Si_O_Si_bridges": 42, "oxygens_on_one_Si": 12, "O_O_bonds": 0}, "structure_from_the_learned_potentials": {"cell_angstrom": [10.5, 10.5, 30.0], "elements": "O O O O Si O O Si Si Si O O Si O O O O Si Si O O O O O Si Si O Si O O O O O Si Si Si O Si Si Si Si O O O O O O Si O O O O O O O O O O Si Si Si O O Si O O Si O O O Si O O O Hf O O Hf O O O Hf O O Hf O Hf Hf O O O O Hf Hf Hf O O O Hf Hf O O O O O O O Hf Hf Hf Hf O O Hf Hf O O O O Hf O O Hf Hf O Hf O Hf O O O Hf O O O O O O Hf O O O O O O O Nb O Ca O O O O O O O Nb Nb O Nb O O Nb O O O O Nb Ca", "tags": "0100101111100111011011101001101010000000011100100110101000010000011011102121121212222122211211122112222222111111122211111211211212121212222212111111111111111111111111111", "positions_angstrom": [[6.782, 2.084, 7.705], [1.316, 0.939, 10.945], [2.41, 1.189, 8.503], [6.141, 0.869, 5.466], [9.47, 7.905, 14.609], [6.708, 7.78, 6.734], [4.073, 8.376, 11.751], [10.399, 1.099, 11.702], [9.863, 5.513, 9.917], [5.729, 8.512, 11.839], [0.695, 4.863, 12.98], [4.824, 8.987, 5.587], [7.979, 6.825, 7.152], [8.224, 1.789, 14.579], [5.02, 5.793, 10.166], [1.342, 8.549, 11.973], [10.348, 5.186, 8.387], [2.446, 0.402, 9.921], [8.084, 7.737, 10.02], [9.706, 1.882, 8.108], [3.812, 0.531, 10.741], [9.258, 8.565, 10.815], [8.333, 6.113, 10.375], [5.014, 4.557, 7.903], [5.289, 0.876, 11.297], [10.426, 5.354, 6.772], [1.465, 5.712, 6.32], [9.87, 4.047, 12.379], [2.183, 9.363, 9.494], [2.702, 5.34, 8.598], [9.885, 4.141, 10.745], [10.083, 3.88, 6.216], [10.22, 2.474, 12.537], [9.359, 0.531, 8.942], [7.016, 2.098, 6.093], [4.957, 0.007, 6.194], [5.346, 5.989, 5.644], [6.513, 0.741, 8.562], [1.21, 9.049, 8.226], [5.143, 7.518, 6.254], [9.977, 2.309, 6.562], [6.607, 8.28, 10.39], [10.278, 0.105, 12.989], [6.332, 7.452, 12.833], [9.336, 6.486, 6.277], [7.905, 10.429, 8.581], [5.141, 2.282, 12.117], [2.366, 6.455, 7.471], [0.948, 1.643, 6.227], [5.894, 10.142, 12.131], [6.196, 1.223, 10.035], [7.331, 5.355, 7.341], [9.686, 7.454, 13.079], [8.602, 1.874, 5.753], [3.71, 3.559, 10.205], [1.222, 7.476, 8.016], [6.362, 3.542, 5.692], [3.753, 7.246, 7.117], [2.174, 0.802, 6.907], [2.79, 8.516, 12.741], [5.979, 4.816, 6.622], [10.334, 9.829, 8.501], [5.356, 10.391, 7.791], [4.13, 4.898, 9.219], [1.809, 9.721, 6.878], [0.341, 6.558, 10.705], [3.885, 3.297, 11.79], [3.577, 0.885, 6.086], [9.322, 0.911, 10.517], [4.094, 4.695, 12.631], [10.441, 7.812, 11.675], [8.545, 7.534, 8.472], [7.669, 5.491, 22.708], [2.392, 7.152, 20.758], [2.417, 6.61, 23.004], [9.034, 9.186, 20.181], [8.526, 6.934, 15.522], [9.419, 1.358, 23.006], [9.626, 8.685, 17.59], [7.667, 8.017, 22.516], [2.533, 4.527, 15.179], [4.167, 4.026, 24.104], [4.159, 2.77, 22.521], [5.917, 7.983, 24.467], [2.417, 1.361, 23.006], [7.782, 1.156, 19.005], [5.919, 6.609, 22.999], [4.166, 9.275, 24.102], [2.42, 5.176, 24.534], [0.914, 1.668, 15.033], [9.513, 1.549, 20.925], [0.664, 8.016, 22.518], [7.646, 7.753, 20.456], [0.567, 3.031, 20.317], [4.119, 3.049, 20.359], [5.92, 5.174, 24.528], [0.665, 2.767, 22.523], [0.7, 6.924, 18.818], [2.631, 1.323, 14.086], [5.918, 1.359, 23.004], [9.418, 2.731, 24.476], [2.415, 7.983, 24.474], [5.917, 10.423, 24.531], [2.418, 10.425, 24.532], [4.167, 0.244, 22.712], [7.667, 2.767, 22.52], [5.647, 1.013, 17.09], [4.334, 7.967, 20.388], [7.801, 2.7, 20.405], [2.334, 5.572, 18.823], [2.434, 0.47, 18.829], [4.242, 6.537, 18.949], [9.886, 3.672, 16.235], [0.667, 9.272, 24.103], [7.668, 9.271, 24.101], [9.418, 10.422, 24.533], [1.1, 3.954, 18.317], [5.887, 1.545, 20.851], [5.901, 6.723, 20.942], [9.523, 10.498, 18.725], [9.401, 6.782, 20.957], [7.668, 0.242, 22.714], [5.699, 5.263, 18.268], [5.892, 0.249, 19.084], [9.417, 7.98, 24.47], [0.419, 8.044, 20.449], [4.105, 2.082, 15.123], [7.669, 4.025, 24.101], [2.416, 4.247, 20.515], [9.416, 5.174, 24.53], [1.95, 9.578, 17.259], [0.668, 4.023, 24.107], [2.432, 1.624, 20.686], [5.916, 2.734, 24.472], [2.311, 6.64, 17.032], [0.668, 0.24, 22.713], [0.67, 5.489, 22.714], [2.416, 2.734, 24.478], [9.42, 6.608, 23.001], [4.159, 8.019, 22.518], [2.533, 1.838, 17.198], [4.167, 5.493, 22.713], [6.108, 6.662, 16.73], [3.903, 9.648, 19.305], [8.815, 9.398, 14.854], [0.431, 1.613, 18.768], [2.453, 5.234, 13.601], [5.945, 3.833, 16.776], [7.941, 4.058, 15.191], [0.458, 7.92, 15.274], [8.487, 4.472, 13.061], [9.812, 0.891, 16.752], [9.313, 3.928, 20.073], [2.727, 7.12, 13.636], [2.875, 9.923, 13.592], [3.936, 4.099, 18.338], [0.584, 2.559, 16.946], [9.549, 0.669, 14.754], [6.968, 9.259, 17.82], [7.59, 7.671, 17.134], [4.28, 1.651, 18.915], [6.13, 9.16, 20.336], [1.048, 7.998, 17.076], [0.904, 9.81, 19.627], [6.123, 3.958, 19.828], [7.581, 6.583, 18.726], [2.625, 2.671, 12.63], [4.554, 2.443, 16.921], [6.46, 5.514, 11.821]]}, "structure_after_r2SCAN": {"cell_angstrom": [10.5, 10.5, 30.0], "elements": "O O O O Si O O Si Si Si O O Si O O O O Si Si O O O O O Si Si O Si O O O O O Si Si Si O Si Si Si Si O O O O O O Si O O O O O O O O O O Si Si Si O O Si O O Si O O O Si O O O Hf O O Hf O O O Hf O O Hf O Hf Hf O O O O Hf Hf Hf O O O Hf Hf O O O O O O O Hf Hf Hf Hf O O Hf Hf O O O O Hf O O Hf Hf O Hf O Hf O O O Hf O O O O O O Hf O O O O O O O Nb O Ca O O O O O O O Nb Nb O Nb O O Nb O O O O Nb Ca", "tags": "0100101111100111011011101001101010000000011100100110101000010000011011102121121212222122211211122112222222111111122211111211211212121212222212111111111111111111111111111", "positions_angstrom": [[6.782, 2.084, 7.705], [1.391, 0.877, 11.018], [2.41, 1.189, 8.503], [6.141, 0.869, 5.466], [9.632, 7.446, 14.52], [6.708, 7.78, 6.734], [4.172, 8.222, 11.706], [10.425, 0.973, 11.704], [9.906, 5.388, 9.927], [5.81, 8.402, 11.837], [0.687, 4.698, 13.008], [4.824, 8.987, 5.587], [7.979, 6.825, 7.152], [8.305, 1.323, 14.586], [5.024, 5.772, 10.181], [1.446, 8.368, 11.926], [10.348, 5.186, 8.387], [2.469, 0.371, 9.91], [8.166, 7.654, 10.033], [9.706, 1.882, 8.108], [3.841, 0.45, 10.727], [9.384, 8.446, 10.793], [8.404, 6.028, 10.37], [5.014, 4.557, 7.903], [5.32, 0.766, 11.291], [10.426, 5.354, 6.772], [1.465, 5.712, 6.32], [9.9, 3.882, 12.369], [2.189, 9.343, 9.487], [2.702, 5.34, 8.598], [9.927, 4.002, 10.734], [10.083, 3.88, 6.216], [10.268, 2.314, 12.577], [9.359, 0.531, 8.942], [7.016, 2.098, 6.093], [4.957, 0.007, 6.194], [5.346, 5.989, 5.644], [6.513, 0.741, 8.562], [1.21, 9.049, 8.226], [5.143, 7.518, 6.254], [9.977, 2.309, 6.562], [6.7, 8.204, 10.41], [10.307, -0.12, 12.9], [6.439, 7.376, 12.847], [9.336, 6.486, 6.277], [7.905, 10.429, 8.581], [5.133, 2.145, 12.14], [2.366, 6.455, 7.471], [0.948, 1.643, 6.227], [5.93, 10.041, 12.119], [6.215, 1.198, 10.049], [7.331, 5.355, 7.341], [9.791, 7.156, 12.96], [8.602, 1.874, 5.753], [3.772, 3.514, 10.172], [1.222, 7.476, 8.016], [6.362, 3.542, 5.692], [3.753, 7.246, 7.117], [2.174, 0.802, 6.907], [2.887, 8.267, 12.693], [5.979, 4.816, 6.622], [10.334, 9.829, 8.501], [5.356, 10.391, 7.791], [4.13, 4.898, 9.219], [1.809, 9.721, 6.878], [0.452, 6.392, 10.653], [3.977, 3.25, 11.75], [3.577, 0.885, 6.086], [9.353, 0.869, 10.518], [4.277, 4.596, 12.623], [10.556, 7.64, 11.611], [8.545, 7.534, 8.472], [7.863, 4.718, 22.534], [2.585, 6.406, 20.552], [2.611, 5.837, 22.831], [9.233, 8.484, 20.06], [8.692, 6.407, 15.349], [9.613, 0.585, 22.832], [9.779, 8.091, 17.501], [7.861, 7.244, 22.342], [2.591, 4.206, 15.102], [4.361, 3.253, 23.931], [4.353, 1.997, 22.348], [6.111, 7.21, 24.294], [2.611, 0.588, 22.832], [7.926, 0.455, 18.815], [6.113, 5.836, 22.826], [4.36, 8.502, 23.928], [2.614, 4.403, 24.36], [1.039, 1.261, 14.944], [9.679, 0.741, 20.719], [0.858, 7.243, 22.344], [7.844, 7.041, 20.288], [0.799, 2.374, 20.201], [4.309, 2.363, 20.22], [6.114, 4.401, 24.354], [0.859, 1.994, 22.349], [0.824, 6.26, 18.666], [2.678, 1.108, 13.846], [6.112, 0.586, 22.83], [9.612, 1.958, 24.302], [2.609, 7.21, 24.3], [6.111, 9.65, 24.357], [2.612, 9.652, 24.358], [4.361, -0.529, 22.538], [7.861, 1.994, 22.346], [5.713, 0.317, 16.88], [4.546, 7.285, 20.219], [7.968, 1.963, 20.246], [2.522, 4.983, 18.712], [2.62, -0.18, 18.661], [4.463, 5.9, 18.77], [9.968, 3.094, 16.251], [0.861, 8.499, 23.929], [7.862, 8.498, 23.927], [9.612, 9.648, 24.359], [1.274, 3.36, 18.254], [6.082, 0.797, 20.692], [6.099, 5.997, 20.766], [9.736, 9.906, 18.696], [9.584, 6.059, 20.792], [7.862, -0.531, 22.54], [5.902, 4.578, 18.15], [6.034, -0.462, 18.889], [9.611, 7.207, 24.297], [0.576, 7.361, 20.291], [4.154, 1.671, 14.971], [7.863, 3.252, 23.927], [2.624, 3.562, 20.408], [9.611, 4.401, 24.356], [2.109, 9.018, 17.1], [0.862, 3.25, 23.933], [2.634, 0.932, 20.554], [6.11, 1.961, 24.298], [2.505, 6.116, 16.972], [0.862, -0.533, 22.539], [0.864, 4.716, 22.54], [2.61, 1.961, 24.304], [9.614, 5.835, 22.827], [4.353, 7.246, 22.344], [2.692, 1.269, 17.095], [4.361, 4.72, 22.539], [6.342, 5.87, 16.538], [4.086, 8.977, 19.164], [9.003, 8.931, 14.818], [0.677, 0.98, 18.674], [2.508, 4.936, 13.538], [6.153, 3.136, 16.704], [8.034, 3.59, 15.121], [0.616, 7.34, 15.182], [8.483, 4.243, 13.023], [9.999, 0.349, 16.701], [9.502, 3.188, 20.009], [2.812, 6.854, 13.54], [2.945, 9.69, 13.529], [4.124, 3.459, 18.224], [0.729, 2.002, 16.878], [9.647, 0.225, 14.718], [6.988, 8.54, 17.609], [7.728, 7.009, 16.961], [4.464, 0.987, 18.768], [6.324, 8.451, 20.161], [1.196, 7.435, 16.979], [1.121, 9.131, 19.509], [6.32, 3.236, 19.704], [7.779, 5.911, 18.553], [2.656, 2.744, 12.596], [4.694, 1.808, 16.779], [6.505, 5.428, 11.834]]}, "run_times": ["melt and quench of 2 cells with the learned potential PET-MAD, 64 runs (169 atoms): 3,051 to 6,367 s each on 4 vCPUs (AMD EPYC).", "r²SCAN relaxation, 128 runs (169 atoms): 98 to 828 s each on 16 vCPUs (AMD EPYC, Intel Xeon).", "HSE06 single point, 3 runs (169 atoms): 492 to 898 s each on 16 vCPUs (AMD EPYC, Intel Xeon)."]}